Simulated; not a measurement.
{"material": "amorphous Si₅₆Zr₂₃B₂₁ oxide", "nominal_atomic_percent": {"B": 7.25, "O": 65.46, "Si": 19.34, "Zr": 7.94}, "how_its_cells_were_made": "The learned potential PET-MAD-S 1.6 cooled 6 melts of about 100 atoms (starting temperature 4000 to 4500 K) at 110 to 120 K/ps, with its pressure corrected to DFT's, to 45% of their starting temperature, and then to 300 K in a few ps. VASP, in r²SCAN+rVV10 without spin, then relaxed each glass's atoms and volume at 0 K. Springs kept the hot anions from pairing. So fast a quench leaves more disorder than a real glass has, and the composition may really crystallise or unmix.", "cells": 6, "density": {"method": "The volume that VASP's r²SCAN+rVV10 gave after the learned potential's quench.", "known_error": "It was 4% from the measured density (root mean square) in 45 oxide glasses and dense films.", "g_per_cm3": 2.84}, "thermal_conductivity": {"method": "Calculated by the harmonic theory of Allen and Feldman, in r²SCAN+rVV10 without spin, by our plane-wave PAW DFT code. That relaxed each cell's atoms again at its volume, to 0.003 eV/Å, and found its force constants by perturbation theory, at 500 eV and Γ. They were interpolated to 4×4×4 wavevectors, with the long-ranged forces of the Born charges. A mode's diffusivity sums its couplings to the others by the heat flux, and we gave that sum's delta function a Gaussian's standard deviation of 1.4 to 1.5 meV, which is four spacings of the lower half of the modes. The modes have Bose–Einstein statistics, and the structure is frozen at every temperature. Anharmonicity, the long free paths of sound waves, any electrons' heat and a film's interfaces are left out.", "known_error": "It usually reads low, and it failed its check on films. For about 55 bulk oxide glasses at room temperature, it gave a median 0.8 of the measured value, and 0.65 to 1.1 for eight in ten. About a quarter of those were measured as diffusivities, which we multiplied by our own heat capacities. For 19 oxide and nitride films the median was 0.8 too, but that range was 0.5 to 1.6, and it predicted the changes between one laboratory's films no better than assuming none. In–Zn and In–Ga–Zn oxides read 0.45 to 0.75, and no oxide of Hf or Zr could be checked. Other temperatures are nearly unchecked, and the cold values can be much lower still, as Si₃N₄'s was at 100 K.", "numerical_tests": "In tests on three to fourteen oxide cells each, other k-points, a higher cutoff or HSE06 moved the value at 300 K by under 2%. Twice the atoms moved Al₂O₃'s by 2%, and SiO₂'s by −1 ± 8%. VASP's force constants, with our own sum, agreed within 3% in two cells.", "cautions": ["Some of these results are doubtful; see the notes after them."], "at_300_k_w_per_m_k": 0.678, "its_standard_error_over_the_cells": 0.007, "by_cell_at_300_k_w_per_m_k": {"1": 0.697, "2": 0.657, "3": 0.66, "4": 0.686, "5": 0.692, "6": 0.676}, "thermal_diffusivity_at_300_k_mm2_per_s": 0.375, "by_temperature_w_per_m_k": {"100 K": 0.376, "150 K": 0.495, "200 K": 0.576, "250 K": 0.634, "300 K": 0.678, "400 K": 0.741, "500 K": 0.782, "600 K": 0.809}, "notes_on_the_results": {"cautions": ["In cells 2 and 6, some interpolated modes away from Γ are imaginary, and are left out."]}}, "minimum_thermal_conductivity": {"method": "Cahill and Pohl's formula, for comparison, with the speeds of sound from Voigt's averages of VASP's r²SCAN+rVV10 elastic constants. For those a learned potential proposed how the ions follow a strain.", "known_error": "For about 75 oxides and nitrides, the value at 300 K was a median 1.0 times the measured one, and 0.7 to 1.6 for eight in ten. Such cells' Young's moduli average about a fifth under the measured ones, so the speeds are probably a tenth low.", "longitudinal_and_transverse_speeds_km_per_s": [4.97, 2.94], "at_300_k_w_per_m_k": 0.93, "at_high_temperature_w_per_m_k": 1.0}, "thermodynamics": {"method": "Our harmonic sums over the same r²SCAN+rVV10 modes of our DFT code, at constant volume.", "known_error": "They weren't checked against measurements. They leave out anharmonicity, expansion, the glass transition and the configurational entropy.", "heat_capacity_j_per_g_k": {"100 K": 0.246, "150 K": 0.372, "200 K": 0.478, "250 K": 0.565, "300 K": 0.638, "400 K": 0.749, "500 K": 0.824, "600 K": 0.876}, "vibrational_entropy_at_300_k_j_per_k_and_mole_of_atoms": 15.4, "zero_point_energy_mev_per_atom": 100.0}, "vibrations": {"method": "Our sums over the same harmonic r²SCAN+rVV10 modes and Allen–Feldman diffusivities of our DFT code, with the cells pooled. A participation ratio is 1 where all atoms share a mode's energy equally.", "known_error": "They weren't checked against measurements. In four cells of various glasses, VASP's wavenumbers agreed within about 5 cm⁻¹ (root mean square). So small a cell describes the lowest band poorly, and overstates a localised mode's participation ratio.", "columns": ["per cent of the modes", "their mean diffusivity in mm²/s", "per cent of the conductivity at 300 K", "their mean participation ratio at Γ", "per cent of the infrared intensity at Γ, by the Born charges of every cell"], "by_wavenumber_per_cm": {"0 to 100": [7.3, 0.76, 24.0, 0.37, 0.3], "100 to 200": [13.2, 0.543, 29.8, 0.42, 1.0], "200 to 300": [12.8, 0.374, 18.5, 0.4, 2.7], "300 to 400": [11.7, 0.269, 10.9, 0.38, 5.6], "400 to 500": [9.7, 0.238, 6.9, 0.37, 6.9], "500 to 600": [7.9, 0.186, 3.7, 0.29, 5.9], "600 to 700": [6.5, 0.133, 1.7, 0.19, 4.2], "700 to 800": [5.2, 0.146, 1.3, 0.19, 4.4], "800 to 900": [4.3, 0.102, 0.6, 0.15, 7.6], "900 to 1000": [6.1, 0.149, 0.9, 0.14, 17.2], "1000 to 1100": [6.1, 0.213, 0.9, 0.16, 18.2], "1100 to 1200": [4.4, 0.223, 0.5, 0.12, 8.3], "1200 to 1300": [1.4, 0.09, 0.1, 0.06, 3.3], "1300 to 1400": [1.9, 0.127, 0.1, 0.05, 8.3], "1400 to 1500": [1.3, 0.199, 0.1, 0.04, 5.6], "1500 to 1600": [0.3, 0.076, 0.0, 0.02, 0.5]}}, "dielectric_response": {"method": "Perturbation theory in r²SCAN+rVV10 by our DFT code, on a shifted 2×2×2 mesh, with the ions' part from the harmonic modes at Γ. One soft mode can dominate that part in a cell, so these are medians over every cell.", "known_error": "These weren't themselves checked against measurements. In 356 oxide cells both constants were a median 2% above those of a method in VASP, whose static constant erred by about 25% against measured oxides. That one was 1.6 to 1.8 times too high for five of nine films with much La or Zr, and only 0.4 to 0.6 of the four highest measured constants, those of Nb₂O₅, SrTa₂O₆, LaLuO₃ and a bismuth borate.", "electronic_dielectric_constant": 2.6, "static_dielectric_constant": 6.32, "mean_born_charges_e": {"B": 2.3, "O": -1.8, "Si": 3.41, "Zr": 4.39}}, "run_times": ["r²SCAN+rVV10 relaxation, perturbation theory with a field and Allen–Feldman sums in our DFT code, 6 runs (96 to 104 atoms): 389 to 505 s each on 16 vCPUs (AMD EPYC)."]}